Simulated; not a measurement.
{"title": "A matched pair for the selective deposition of Ru: Ru(tmm)(CO)₃, with hexyne as the inhibitor, on oxidised W and on SiO₂", "precursor": "Ru(tmm)(CO)₃ [tricarbonyl(trimethylenemethane)ruthenium]", "inhibitor": "hexyne [3-hexyne]", "co-reactant": "H₂ [hydrogen]", "series": ["Selective deposition: Ru(tmm)(CO)₃ [tricarbonyl(trimethylenemethane)ruthenium], after hexyne [3-hexyne], on two surfaces. The first is each member in turn, and the second is amorphous SiO₂ with 4.1 OH per nm²", "Selective deposition: Ru(tmm)(CO)₃ [tricarbonyl(trimethylenemethane)ruthenium], after each inhibitor, on two surfaces. The first is amorphous WO₃ with 4.1 OH per nm² (a model of tungsten's native oxide), and the second is amorphous SiO₂ with 4.1 OH per nm²"], "method": "Plane-wave PAW DFT, on periodic slabs. Learned potentials quenched any glass and proposed the poses and paths, and r²SCAN+rVV10 refined the lowest, so it gives the structures, bond lengths and charges. The other functionals' energies are single points on those structures, with hybrids only where the slab has a gap. A lower pose or path may exist, and only a few sorts of first reaction were searched. On a layer those were up to three sorts at what is left of the surface, and one attack on the inhibitor.", "known_errors": "Such calculations failed our test of whether they predict a measured selectivity. A kinetic rule, which we fixed beforehand, turned their energies into a call of growth on one surface, on the other, or with no selectivity. It was right for 22 of 50 published cases (44%), where always saying “no selectivity” is right for 25. Of the 25 selective cases it got 6 and had 3 backwards, and it called 9 of the other 25 selective. Where all the functionals agreed it was right for 19 of 38. On 24 further cases it got 11, as does that same guess. This tests the slabs, the energies and that rule together, and says nothing of any one energy's accuracy. The simpler comparisons of rates that are given here weren't tested themselves, and neither they nor the methods' agreement should be read as a forecast of whether or where a film grows. Each surface is one small, ideal patch, which is taken to stay as it is. A rate is that of the most reactive site that was found, however scarce, so a face with few such sites can seem as reactive as one with many. Steps, grain boundaries, dirt, later reactions, the precursor's decomposition in the gas and the growth of nuclei are left out, so a ratio of first steps' rates isn't a film's selectivity. This method's transition states missed our check against measurements: r²SCAN+rVV10 put 18 of 19, mostly of small molecules on silicon and metals, lower against the gas than experiments do, and was off by 0.38 eV on average (76% of their mean size, or 3.7 decades in a rate at 250 °C), and rev-vdW-DF2 by 0.30 eV (59%). A second check judged r²SCAN+rVV10's mean errors by pass marks that we fixed beforehand. Its measurements are mostly of small molecules, and its desorptions mostly of weakly bound ones, near 200 K. The 55 free-energy barriers to desorption from metals were 22% off, mostly too high, which passes, but is no better than guessing one value for all (rev-vdW-DF2 was 30% off, mostly too low, and misses). Without Au and Ag r²SCAN+rVV10's error is 32%, which would miss. The 31 on bare oxides and graphite were 18% off, which passes (rev-vdW-DF2 was 29% off, and misses). The 20 prefactors of desorption were 1.5 decades off, mostly too high, which only just passes, but is no better than guessing one value for all. The 16 free-energy barriers to a first reaction on metals were 26% off, mostly too low, which misses (rev-vdW-DF2 was 26% off, mostly too low, and misses). The 14 free-energy barriers to a layer's decomposition on metals were 51% off, mostly too high, which misses, and is no better than guessing one value for all (rev-vdW-DF2 was 50% off, and misses). The worst was four times too high, in a perfect layer that left its fragments no free site, and 3 more layers gave no value. The 10 chances that a precursor reacts at a collision were 4.2 decades off, too high in 8, which misses, and is no better than guessing one value for all (rev-vdW-DF2 was 4.0 decades off, too high in 8, and misses). About half of those references are our estimates from the dose that saturates a face, whereas the calculation is for its best site. The 12 chances that H₂ or CH₄ reacts at a collision with a metal were 1.6 decades off, too high in 12, which passes (rev-vdW-DF2 was 1.0 decades off, too high in 10, and passes). The 43 full layers' densities were 27% off, which misses. On metals the outcome was right for 42 of 43 molecules that react on heating, and 18 of 27 that leave whole, which misses. Another 5 of its slowest cases hadn't ended. No rate was checked for a precursor of Mo, Ru or Hf, on a native oxide, or for any precursor on a layer. The SiO₂ slab isn't in its lowest form. The values here count from the slab as it was prepared, unless they say otherwise.", "definitions": "Energies are electronic ones, in eV, with no zero-point term. A binding energy, a top and a reaction energy count from the surface and the molecule apart, and are negative where they lie lower. A reaction's top is its highest saddle, or what stands in for one, and its products may lie higher still. Its barrier is that top above the whole molecule's bound state, as it's given. No barrier was searched between that state and the gas or a path's start, so the desorption barrier is taken as the binding's size. A reaction's values are those of the site where its path was followed, and its product may lie lower at another. A table of the fastest reaction's rates takes each method's own fastest at each temperature. But on a layer each reaction's way in from the gas was followed too, and gives the top where it's the harder step. A layer's loss counts from the intact layer, with any co-reactant apart. It's that of one of the better-held molecules, so a weaker one may go sooner, and the last ones later. A method that has no value for it is given r²SCAN+rVV10's in the fates. Those and the uptakes are a freshly dosed layer's, before any co-reactant. A star marks what is bound to the surface, and ·H a molecule or ligand that has taken up a hydrogen.", "rates": {"about": "Rates are by transition-state theory, from each named method's energies on r²SCAN+rVV10's structures, with a value for each temperature. The spread is the range of the methods' logarithms. rev-vdW-DF2 and optB88-vdW are close kin, so their agreement shows little. Gases are ideal, with their translation, rigid rotation, symmetry number and spin. Calculated vibrations are r²SCAN+rVV10's harmonic ones, of the whole molecule and of the surface's light atoms that it engages. A small imaginary one counts as real, and any under 50 cm⁻¹ is raised to that. Estimated vibrations come from a rule of ours, which turns a gas's rigid motions into soft vibrations and is fitted to calculated ones, so their prefactors are only typical ones. On 919 calculated states, most of them outside that fit, it misses the free energy's thermal part by 12% on average (about 13-fold in a rate at 280 °C), and by far more with bulky ligands, so it's shifted to match a like calculated state where there is one. For a bulky precursor that is bonded or reacting on an insulator's layer, that shift instead comes from fits of ours to how tightly its structure is held, made on about 4,000 calculated states. With each face left out in turn, they miss those states' thermal part by 5% on average (about threefold in a rate at 250 °C). They're less sure in the most crowded states, and at a top that is no saddle. Every site is taken to cover 0.2 nm², to match the calculated one, to ignore its neighbours and to trap each molecule that strikes it while it's empty. Desorption follows from that by detailed balance. “At once” marks a constant over kT/h, about 10¹³ s⁻¹, where this theory fails and no spread is given. A reaction's rate is how fast an unreacted site is converted for good, if that were its only reaction. A product can fall back until its by-product leaves, or until a further step uses it up, which is assumed to take a second. Only the time that a site spends unreacted is counted, so a rate can exceed that step's. A layer's group that leaves as a molecule counts as lost only once it's in the gas. The rate includes the wait for a molecule, so it can't exceed the collisions, and methods that all reach that limit may still differ on the barrier. Tunnelling, other conformers and a weakly bound molecule's free gliding are left out, so the spread isn't the whole error. These are single steps on an ideal face, and not rates of growth.", "celsius": [150, 250, 350], "pressures_Pa": {"precursor": 10, "inhibitor": 100, "co-reactant": 100}}, "surfaces": {"oxidised W": {"is": "amorphous WO₃ with 4.1 OH per nm² (a model of tungsten's native oxide)", "note": "This is one patch of 1.5 nm² of one glass, whose sites differ from each other and from other patches'. All of its W is W(VI), where a real native oxide has lower oxides and the metal beneath it, which can take or give electrons.", "slab's_band_edges_from_the_vacuum_eV": {"r²SCAN+rVV10": {"highest_filled": -8.19, "lowest_empty": -5.36}, "HSE06-D3(BJ)": {"highest_filled": -8.97, "lowest_empty": -5.14}}}, "SiO₂": {"is": "amorphous SiO₂ with 4.1 OH per nm²", "note": "This is one patch of 1.5 nm² of one glass, whose sites differ from each other and from other patches'. It has strained small rings, and hollows about 5 Å deep.", "its_form_here": "These are the values of another form of the surface, 0.02 eV below the prepared one in r²SCAN+rVV10, to which it relaxed once a molecule was taken off.", "slab's_band_edges_from_the_vacuum_eV": {"r²SCAN+rVV10": {"highest_filled": -7.92, "lowest_empty": -1.73}, "HSE06-D3(BJ)": {"highest_filled": -8.86, "lowest_empty": -1.55}}}}, "precursor_on_the_clean_surfaces": {"oxidised W": {"doubts": ["Some of these results are doubtful; see the notes after them."], "whole_molecule": {"shortest_distances_Å": {"its O to the face's H": 2.15}, "bader_charge_of_the_bound_molecule_e": 0.05, "binding_energy_eV": {"r²SCAN+rVV10": -0.72, "rev-vdW-DF2": -0.59, "optB88-vdW": -0.84, "HSE06-D3(BJ)": -0.64, "ωB97M-V": -0.74, "spread": "0.25 eV (35%)"}, "vibrations": "calculated", "desorption": {"log10_prefactor_per_second_at_250_C": 17.1, "log10_rate_constant_per_second": {"r²SCAN+rVV10": [9.9, 11.3, 12.2], "rev-vdW-DF2": [11.5, 12.6, "at once"], "optB88-vdW": [8.4, 10.1, 11.2], "HSE06-D3(BJ)": [10.9, 12.1, 12.9], "ωB97M-V": [9.7, 11.1, 12.1], "spread": [3.1, 2.5, null]}}}, "fastest_reaction_by_r²SCAN+rVV10_at_250_C": {"equation": "O–H* + Ru(tmm)(CO)₃ → O–Ru(CO)₃(tmm·H)*", "doubts": ["Some of these results are doubtful; see the notes after them."], "sort": "addition of the face's O–H to its tmm ligand and its Ru", "lengths_at_its_top_Å": {"O–H, parting": 1.41, "H–C, forming": 1.31, "Ru–O, forming": 3.24}, "bader_charge_of_the_gas's_atoms_at_its_end_e": 0.78, "reaction_energy_eV": {"r²SCAN+rVV10": -1.37, "rev-vdW-DF2": -1.12, "optB88-vdW": -1.42, "HSE06-D3(BJ)": -1.3, "ωB97M-V": -1.49, "spread": "0.37 eV (27%)"}, "vibrations": "calculated", "log10_prefactor_per_second_at_250_C": 12.6, "notes_on_the_results": {"doubts": ["Its reaction energy is that of a lower form of the product, to which no way was calculated."]}}, "other_reactions": [{"equation": "Ru(tmm)(CO)₃ → Ru(tmm)(CO)₂* + CO", "r²SCAN+rVV10": {"reaction_energy_with_the_by_product_in_the_gas_eV": 0.75}}, {"equation": "Ru(tmm)(CO)₃ → C₇H₅O₃Ru* + H*, by C–H scission", "r²SCAN+rVV10": {"reaction_energy_eV": 0.73}, "notes_on_the_results": {"doubts": ["At 250 °C its product mostly falls back."]}}], "notes_on_the_results": {"doubts": ["D3's coefficients for W switch near these structures, by a step of about 0.13 eV for each such atom, so HSE06-D3(BJ)'s values are less sure."]}}, "SiO₂": {"cell": "1.45 nm², 101 atoms before the gas, 1×1 k-points and 540 eV", "whole_molecule": {"shortest_distances_Å": {"its O to the face's H": 2.04}, "bader_charge_of_the_bound_molecule_e": 0.04, "binding_energy_eV": {"r²SCAN+rVV10": -0.86, "rev-vdW-DF2": -0.73, "optB88-vdW": -1.06, "HSE06-D3(BJ)": -0.93, "ωB97M-V": -0.89, "spread": "0.33 eV (38%)"}, "vibrations": "calculated", "desorption": {"log10_prefactor_per_second_at_250_C": 17.6, "log10_rate_constant_per_second": {"r²SCAN+rVV10": [8.8, 10.5, 11.6], "rev-vdW-DF2": [10.3, 11.7, 12.7], "optB88-vdW": [6.3, 8.5, 9.9], "HSE06-D3(BJ)": [7.9, 9.8, 11.0], "ωB97M-V": [8.4, 10.2, 11.4], "spread": [4.0, 3.2, 2.8]}}}, "fastest_reaction_by_r²SCAN+rVV10_at_250_C": {"equation": "O–H* + Ru(tmm)(CO)₃ → O–Ru(CO)₃(tmm·H)*", "doubts": ["Some of these results are doubtful; see the notes after them."], "sort": "addition of the face's O–H to its tmm ligand and its Ru", "lengths_at_its_top_Å": {"O–H, parting": 1.51, "H–C, forming": 1.3, "Ru–O, forming": 3.41}, "bader_charge_of_the_gas's_atoms_at_its_end_e": 0.73, "reaction_energy_eV": {"r²SCAN+rVV10": -1.23, "rev-vdW-DF2": -1.05, "optB88-vdW": -1.39, "HSE06-D3(BJ)": -1.19, "ωB97M-V": -1.33, "spread": "0.34 eV (28%)"}, "vibrations": "calculated", "log10_prefactor_per_second_at_250_C": 12.0, "notes_on_the_results": {"doubts": ["By r²SCAN+rVV10 at 250 °C its product mostly falls back, so its rate rests on the assumed further step, and would be higher if that is quicker.", "Its reaction energy is that of a lower form of the product, to which no way was calculated."]}}, "other_reactions": [{"equation": "Ru(tmm)(CO)₃ → Ru(tmm)(CO)₂* + CO", "doubts": ["Some of these results are doubtful; see the notes after them."], "r²SCAN+rVV10": {"reaction_energy_with_the_by_product_in_the_gas_eV": 0.93}, "notes_on_the_results": {"doubts": ["Its saddle is very loose, or another motion's."]}}]}}, "inhibitor_on_the_clean_surfaces": {"oxidised W": {"doubts": ["Some of these results are doubtful; see the notes after them."], "whole_molecule": {"shortest_distances_Å": {"its C to the face's H": 2.06}, "bader_charge_of_the_bound_molecule_e": 0.1, "binding_energy_eV": {"r²SCAN+rVV10": -0.91, "rev-vdW-DF2": -0.83, "optB88-vdW": -1.04, "HSE06-D3(BJ)": -0.84, "ωB97M-V": -0.9, "spread": "0.21 eV (23%)"}, "vibrations": "calculated", "desorption": {"log10_prefactor_per_second_at_250_C": 16.9, "log10_rate_constant_per_second": {"r²SCAN+rVV10": [7.5, 9.3, 10.5], "rev-vdW-DF2": [8.4, 10.0, 11.1], "optB88-vdW": [5.9, 8.0, 9.4], "HSE06-D3(BJ)": [8.3, 10.0, 11.1], "ωB97M-V": [7.6, 9.4, 10.6], "spread": [2.5, 2.0, 1.7]}}}, "fastest_reaction_by_r²SCAN+rVV10_at_250_C": {"equation": "O–H* + hexyne → O–(hexyne·H)*", "doubts": ["Some of these results are doubtful; see the notes after them."], "sort": "addition of the face's O–H across its C≡C bond", "lengths_at_its_top_Å": {"O–H, parting": 1.81, "H–C, forming": 1.15, "C–O, forming": 2.92}, "bader_charge_of_the_gas's_atoms_at_its_end_e": 0.74, "reaction_energy_eV": {"r²SCAN+rVV10": -1.81, "rev-vdW-DF2": -1.7, "optB88-vdW": -1.86, "HSE06-D3(BJ)": -1.91, "spread": "0.21 eV (12%)"}, "vibrations": "calculated", "log10_prefactor_per_second_at_250_C": 12.2, "notes_on_the_results": {"doubts": ["Its reaction energy is that of a lower form of the product, to which no way was calculated."]}}, "other_reactions": [{"equation": "hexyne → C₆H₉* + H*, by C–H scission", "doubts": ["Some of these results are doubtful; see the notes after them."], "r²SCAN+rVV10": {"reaction_energy_eV": 0.55}, "notes_on_the_results": {"doubts": ["At 250 °C its product mostly falls back.", "The total spin changes on its way, and that crossing wasn't calculated.", "A path with a saddle 0.18 eV lower was passed over, for its poorer product or its other stages."]}}], "notes_on_the_results": {"doubts": ["D3's coefficients for W switch near these structures, by a step of about 0.13 eV for each such atom, so HSE06-D3(BJ)'s values are less sure."]}}}, "inhibitor_layers": {"oxidised W": {"form": "a layer of C₆H₁₁ from hexyne, held by C–O bonds, in place of some of the face's H (hexyne + H* → C₆H₁₁*)", "doubts": ["Some of these results are doubtful; see the notes after them."], "bonds_to_the_face": {"C–O": {"for_each_molecule": 1.0, "mean_Å": 1.37}}, "share_of_the_face_hidden_from_above": 0.85, "widest_opening_from_above_Å": 2.6, "face's_protons_left_in_the_cell": {"O–H": 2}, "energy_of_adding_the_first_eV": {"r²SCAN+rVV10": -1.87, "rev-vdW-DF2": -1.75, "optB88-vdW": -1.94, "HSE06-D3(BJ)": -1.93, "spread": "0.19 eV (10%)"}, "loss_by_heat": {"equation": "C₆H₁₁O* + H* → C₆H₁₂O", "doubts": ["The C₆H₁₂O that leaves is the enol. The ketone wasn't searched, and may leave sooner.", "Some of these results are doubtful; see the notes after them."], "reaction_energy_with_the_by_product_in_the_gas_eV": {"r²SCAN+rVV10": 2.13, "rev-vdW-DF2": 1.84, "optB88-vdW": 2.2, "HSE06-D3(BJ)": 1.71, "spread": "0.49 eV (23%)"}, "vibrations": "calculated", "log10_rate_per_molecule_per_second": {"r²SCAN+rVV10": [-8.2, -4.2, -1.5], "rev-vdW-DF2": [-6.7, -3.0, -0.5], "optB88-vdW": [-7.0, -3.2, -0.7], "HSE06-D3(BJ)": [-9.1, -4.9, -2.1], "spread": [2.4, 1.9, 1.6]}, "notes_on_the_results": {"doubts": ["D3's coefficients for W switch near these structures, by a step of about 0.13 eV for each such atom, so HSE06-D3(BJ)'s values are less sure.", "The step C₆H₁₁O* + H* → C₆H₁₂O uses up a cell's 2 remaining acidic H, so by itself it can take at most 2 of its 4 molecules, and only thins the layer.", "The layer is crowded, in that its weakest molecule gains 0.4 eV less than a lone one in r²SCAN+rVV10. Any one molecule's loss can relieve that, so a fast loss may only thin the layer."]}}, "loss_by_H₂": {"equation": "C₆H₁₁O* + H₂ → C₆H₁₂O + H*", "doubts": ["The C₆H₁₂O that leaves is the enol. The ketone wasn't searched, and may leave sooner.", "Some of these results are doubtful; see the notes after them."], "reaction_energy_with_the_by_product_in_the_gas_eV": {"r²SCAN+rVV10": 1.61, "rev-vdW-DF2": 1.51, "optB88-vdW": 1.84, "HSE06-D3(BJ)": 1.43, "spread": "0.41 eV (25%)"}, "vibrations": "calculated", "log10_rate_per_molecule_per_second": {"r²SCAN+rVV10": [-23.9, -18.6, -15.0], "rev-vdW-DF2": [-23.5, -18.3, -14.7], "optB88-vdW": [-24.2, -18.8, -15.2], "HSE06-D3(BJ)": [-23.4, -18.2, -14.7], "spread": [0.8, 0.6, 0.5]}, "notes_on_the_results": {"doubts": ["D3's coefficients for W switch near these structures, by a step of about 0.13 eV for each such atom, so HSE06-D3(BJ)'s values are less sure.", "The layer is crowded, in that its weakest molecule gains 0.4 eV less than a lone one in r²SCAN+rVV10. Any one molecule's loss can relieve that, so a fast loss may only thin the layer."]}}, "notes_on_the_results": {"doubts": ["D3's coefficients for W switch near these structures, by a step of about 0.13 eV for each such atom, so HSE06-D3(BJ)'s values are less sure."]}}, "SiO₂": {"form": "a layer of C₆H₁₁ from hexyne, held by C–O bonds, in place of some of the face's H (hexyne + H* → C₆H₁₁*)", "doubts": ["Some of these results are doubtful; see the notes after them."], "molecules_in_the_cell": 5, "molecules_per_nm2": 3.4, "height_Å": 4.4, "bonds_to_the_face": {"C–O": {"for_each_molecule": 1.0, "mean_Å": 1.39}}, "share_of_the_face_hidden_from_above": 0.94, "widest_opening_from_above_Å": 1.2, "widest_opening_with_one_missing_Å": 4.1, "face's_protons_left_in_the_cell": {"O–H": 1}, "energy_of_adding_the_first_eV": {"r²SCAN+rVV10": -1.68, "rev-vdW-DF2": -1.61, "optB88-vdW": -1.79, "HSE06-D3(BJ)": -1.78, "ωB97M-V": -1.64, "spread": "0.18 eV (11%)"}, "notes_on_the_results": {"doubts": ["By r²SCAN+rVV10 this form wouldn't be taken up in 100 s at 100 Pa and then stay for a second, between 100 and 300 °C, so the layer may not form.", "The layer with a hole lies 0.3 eV above the best packing of as many molecules, and one of its face's atoms is 1.6 Å from its place on the clean face. So the hole may be more reactive than a site that was never filled."]}}}, "precursor_on_a_full_layer": {"oxidised W": {"doubts": ["Some of these results are doubtful; see the notes after them."], "not_searched": ["No attack on the inhibitor was searched, since none of the usual sorts suits it and this precursor.", "The clean face's reaction Ru(tmm)(CO)₃ → C₇H₅O₃Ru* + H*, by C–H scission wasn't searched here.", "The products of addition of the face's O–H to its tmm ligand and its Ru didn't keep their bonds as DFT relaxed them."], "whole_molecule": {"shortest_distances_Å": {"its H to an inhibitor's H": 2.17}, "height_of_its_Ru_above_the_undisturbed_layer's_highest_heavy_atom_Å": 0.6, "bader_charge_of_the_bound_molecule_e": -0.01, "binding_energy_eV": {"r²SCAN+rVV10": -0.69, "rev-vdW-DF2": -0.58, "optB88-vdW": -0.88, "HSE06-D3(BJ)": -0.69, "spread": "0.30 eV (43%)"}, "vibrations": "estimated", "desorption": {"log10_prefactor_per_second_at_250_C": 17.6, "log10_rate_constant_per_second": {"r²SCAN+rVV10": [10.6, 12.0, 12.8], "rev-vdW-DF2": [12.0, "at once", "at once"], "optB88-vdW": [8.3, 10.1, 11.3], "HSE06-D3(BJ)": [10.6, 12.0, 12.9], "spread": [3.7, null, null]}}}, "notes_on_the_results": {"doubts": ["D3's coefficients for W switch near these structures, by a step of about 0.13 eV for each such atom, so HSE06-D3(BJ)'s values are less sure."]}}, "SiO₂": "It wasn't calculated, since this layer isn't shown to stay at any of these temperatures, by any of the methods."}, "precursor_on_a_layer_with_one_molecule_missing": {"oxidised W": {"doubts": ["Some of these results are doubtful; see the notes after them."], "not_searched": ["No attack on the inhibitor was searched, since none of the usual sorts suits it and this precursor.", "The clean face's reaction Ru(tmm)(CO)₃ → C₇H₅O₃Ru* + H*, by C–H scission wasn't searched here."], "whole_molecule": {"shortest_distances_Å": {"its O to the face's W": 3.34}, "height_of_its_Ru_above_the_undisturbed_layer's_highest_heavy_atom_Å": 0.1, "bader_charge_of_the_bound_molecule_e": -0.01, "binding_energy_eV": {"r²SCAN+rVV10": -0.73, "rev-vdW-DF2": -0.59, "optB88-vdW": -0.9, "HSE06-D3(BJ)": -0.74, "spread": "0.31 eV (42%)"}, "vibrations": "estimated", "desorption": {"log10_prefactor_per_second_at_250_C": 17.6, "log10_rate_constant_per_second": {"r²SCAN+rVV10": [10.2, 11.7, 12.6], "rev-vdW-DF2": [11.8, 13.0, "at once"], "optB88-vdW": [8.1, 9.9, 11.2], "HSE06-D3(BJ)": [10.0, 11.5, 12.4], "spread": [3.7, 3.1, null]}}}, "fastest_reaction_by_r²SCAN+rVV10_at_250_C": {"equation": "O–H* + Ru(tmm)(CO)₃ → O–Ru(CO)₃(tmm·H)*", "doubts": ["Some of these results are doubtful; see the notes after them."], "sort": "addition of the face's O–H to its tmm ligand and its Ru", "lengths_at_its_top_Å": {"O–H, parting": 1.4, "H–C, forming": 1.32, "Ru–O, forming": 3.4}, "reaction_energy_eV": {"r²SCAN+rVV10": -0.18, "rev-vdW-DF2": 0.09, "optB88-vdW": -0.34, "HSE06-D3(BJ)": -0.13, "spread": "0.43 eV (239%)"}, "vibrations": "estimated", "log10_prefactor_per_second_at_250_C": 12.4, "notes_on_the_results": {"doubts": ["By r²SCAN+rVV10 at 250 °C its product mostly falls back, so its rate rests on the assumed further step, and would be higher if that is quicker."]}}, "notes_on_the_results": {"doubts": ["D3's coefficients for W switch near these structures, by a step of about 0.13 eV for each such atom, so HSE06-D3(BJ)'s values are less sure."]}}, "SiO₂": "It wasn't calculated, since this layer isn't shown to stay at any of these temperatures, by any of the methods."}, "comparison": {"about": "These are calculated steps on ideal slabs, and no forecast of whether or where a film grows, even where the methods agree. A rule that we built on such steps called 22 of 50 published cases of selective deposition rightly (44%), where always saying “no selectivity” gets 25. What follows comes from the same states as the rates above. The precursor's uptake is how often an empty site gains it for at least a second. Where the bound molecule stays that long, every collision is assumed to count, less any that a calculated saddle before that state turns back. Otherwise it's the collisions times the chance of its likeliest reaction that leaves its central atom there. It has a range where a product can fall back or carry that atom off, or where the whole molecule, if it ignored its neighbours, would fill most sites but leaves within a second, as the further step that uses that state up takes a second or no time. Where r²SCAN+rVV10 has a by-product leave within that second, its calculated exit is the further step, and gives no range. By our own criterion the inhibitor stays where a lone molecule takes the layer's form within 100 s at 100 Pa, and then can't return to the gas within a second. A form that loses an H to a metal, or an acidic one to a bare metallic nitride's N or a metal's adsorbed O (whose hop to the metal is assumed), stays instead unless it's over 0.2 eV uphill in free energy, with that H adsorbed or gone as H₂ at 0.1 Pa, and always where we lack the H's energy. The layer is then taken to be complete, unless heat removes one of its molecules, or takes one over the top of a scission on a metal (other than a β hydrogen's), within a second, which may only thin it, and the precursor then has no rate. Nor has it where a form that wouldn't last crosses such a top, or loses one of two fragments other than H, sooner than it returns to the gas. Otherwise, where no form stays the surface is taken to be clean, though a few molecules may still break there, and where only another form does, whose layer wasn't calculated, the precursor has no rate. A layer is full by our own cut-off on what a further molecule gains, and a missing molecule's site is as it was before the inhibitor came. Further bonds, cross-links and reactions of a molecule's leftover ligands are left out, and only a few sorts of loss were searched. A form that has given off a by-product is assumed not to return, though on a hydroxylated oxide it might, by taking a neighbouring OH's proton.", "the_inhibitor's_fate": {"oxidised W": {"r²SCAN+rVV10": ["stays", "stays", "stays but may not fill its layer"], "rev-vdW-DF2": ["stays", "stays but may not fill its layer", "has no known fate (its layer's energies and a lone molecule's disagree)"], "optB88-vdW": ["stays", "stays", "has no known fate (its layer's energies and a lone molecule's disagree)"], "HSE06-D3(BJ)": ["stays", "stays", "stays but may not fill its layer"]}, "SiO₂": {"r²SCAN+rVV10": ["reacts too slowly to stay", "reacts too slowly to stay", "reacts too slowly to stay"], "rev-vdW-DF2": ["reacts too slowly to stay", "reacts too slowly to stay", "reacts too slowly to stay"], "optB88-vdW": ["reacts too slowly to stay", "reacts too slowly to stay", "reacts too slowly to stay"], "HSE06-D3(BJ)": ["reacts too slowly to stay", "reacts too slowly to stay", "reacts too slowly to stay"], "ωB97M-V": ["reacts too slowly to stay", "reacts too slowly to stay", "reacts too slowly to stay"]}}, "log10_of_the_precursor's_uptake_on_oxidised W_over_that_on_SiO₂": {"without the inhibitor": {"r²SCAN+rVV10": [0.4, 1.2, "-0.9 to 3.2"], "rev-vdW-DF2": [-0.3, "-0.7 to 1.1", "-2.4 to 3.6"], "optB88-vdW": [-1.6, "-1.3 to 0.4", "-2.7 to 2.7"], "HSE06-D3(BJ)": [0.3, "0.0 to 1.5", "-1.9 to 3.9"], "ωB97M-V": [0.4, 0.9, "-0.3 to 1.8"], "spread": [2.0, 2.5, 2.4]}}, "at_250_C": {"the inhibitor": "By r²SCAN+rVV10, on oxidised W the inhibitor stays, and on SiO₂ it reacts too slowly to stay.", "without the inhibitor": "By r²SCAN+rVV10, on oxidised W the precursor is taken up by reacting (O–H* + Ru(tmm)(CO)₃ → O–Ru(CO)₃(tmm·H)*), at about 10^-3 s⁻¹. On SiO₂ the precursor is taken up by reacting (O–H* + Ru(tmm)(CO)₃ → O–Ru(CO)₃(tmm·H)*), at about 10^-4 s⁻¹. Its calculated uptake is at least tenfold faster on oxidised W by r²SCAN+rVV10, but left undecided between the two by rev-vdW-DF2, optB88-vdW and HSE06-D3(BJ), but within tenfold on the two by ωB97M-V."}}}